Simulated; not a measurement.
{"formula": "W10O29", "space_group": "P2/m", "property": "relaxed structure and ground state", "method": {"name": "RPBE", "program": "dft", "in_general": "The crystal is relaxed with density functional theory in a plane-wave PAW code, using RPBE, a GGA functional, with spin. DFT starts from a learned potential's guess (PET-MAD or PET-OMat) where that lies near the starting structure, and from the starting structure too where the guess goes far. A few collinear magnetic orders are tried wherever a moment survives, and the relaxation keeps the starting symmetry unless such an order lowers it. All this is at 0 K, for perfectly ordered crystals, without zero-point energy, spin–orbit coupling, a Hubbard U or long-range dispersion forces."}, "values": {"volume_Å3_per_atom": 14.49, "density_g_per_cm3": 6.77, "formation_energy_eV_per_atom": -2.029, "band_gap_eV": 0.0, "magnetic_order": "none"}, "structure": {"cell": {"a": 12.345, "b": 3.816, "c": 24.07, "beta": 94.76}, "sites": [["W", "2m", 0.0117, 0, 0.8258], ["W", "2m", 0.1151, 0, 0.3283], ["W", "2m", 0.1433, 0, 0.975], ["W", "2m", 0.1759, 0, 0.62], ["W", "2m", 0.2376, 0, 0.4852], ["W", "2m", 0.2781, 0, 0.1225], ["W", "2m", 0.303, 0, 0.7747], ["W", "2m", 0.404, 0, 0.2747], ["W", "2m", 0.4316, 0, 0.9263], ["W", "2m", 0.4757, 0, 0.5688], ["O", "1a", 0, 0, 0], ["O", "1d", 0.5, 0, 0], ["O", "2m", 0.0384, 0, 0.6376], ["O", "2m", 0.0495, 0, 0.2593], ["O", "2m", 0.0797, 0, 0.8962], ["O", "2m", 0.1306, 0, 0.5323], ["O", "2m", 0.126, 0, 0.1535], ["O", "2m", 0.1643, 0, 0.7927], ["O", "2m", 0.1726, 0, 0.4165], ["O", "2m", 0.2101, 0, 0.0508], ["O", "2m", 0.2486, 0, 0.6878], ["O", "2m", 0.2537, 0, 0.3109], ["O", "2m", 0.2909, 0, 0.9489], ["O", "2m", 0.3261, 0, 0.5758], ["O", "2m", 0.337, 0, 0.2056], ["O", "2m", 0.3689, 0, 0.845], ["O", "2m", 0.4018, 0, 0.4795], ["O", "2m", 0.4176, 0, 0.1019], ["O", "2m", 0.4579, 0, 0.743], ["O", "2m", 0.4638, 0, 0.3619], ["O", "2n", 0.0198, 0.5, 0.8178], ["O", "2n", 0.1076, 0.5, 0.3387], ["O", "2n", 0.1445, 0.5, 0.9737], ["O", "2n", 0.1846, 0.5, 0.6113], ["O", "2n", 0.2541, 0.5, 0.4879], ["O", "2n", 0.2708, 0.5, 0.1281], ["O", "2n", 0.3116, 0.5, 0.7661], ["O", "2n", 0.3959, 0.5, 0.2843], ["O", "2n", 0.4362, 0.5, 0.9228], ["O", "2n", 0.4772, 0.5, 0.5632]], "relaxed_in": "RPBE", "starting_structure": "a measured one from the Crystallography Open Database", "before_relaxation": {"space_group": "P2/m", "cell": {"a": 12.1, "b": 3.78, "c": 23.4, "beta": 95}, "sites": [["W", "2m", 0.019, 0, 0.822], ["W", "2m", 0.11, 0, 0.331], ["W", "2m", 0.147, 0, 0.974], ["W", "2m", 0.178, 0, 0.618], ["W", "2m", 0.24, 0, 0.483], ["W", "2m", 0.273, 0, 0.128], ["W", "2m", 0.308, 0, 0.771], ["W", "2m", 0.403, 0, 0.28], ["W", "2m", 0.437, 0, 0.923], ["W", "2m", 0.47, 0, 0.568], ["O", "1a", 0, 0, 0], ["O", "1d", 0.5, 0, 0], ["O", "2m", 0.034, 0, 0.643], ["O", "2m", 0.046, 0, 0.255], ["O", "2m", 0.083, 0, 0.898], ["O", "2m", 0.105, 0, 0.525], ["O", "2m", 0.127, 0, 0.153], ["O", "2m", 0.163, 0, 0.796], ["O", "2m", 0.175, 0, 0.407], ["O", "2m", 0.21, 0, 0.051], ["O", "2m", 0.243, 0, 0.694], ["O", "2m", 0.257, 0, 0.306], ["O", "2m", 0.292, 0, 0.948], ["O", "2m", 0.313, 0, 0.578], ["O", "2m", 0.338, 0, 0.204], ["O", "2m", 0.372, 0, 0.847], ["O", "2m", 0.4, 0, 0.474], ["O", "2m", 0.418, 0, 0.103], ["O", "2m", 0.452, 0, 0.745], ["O", "2m", 0.467, 0, 0.356], ["O", "2n", 0.019, 0.5, 0.822], ["O", "2n", 0.11, 0.5, 0.331], ["O", "2n", 0.147, 0.5, 0.974], ["O", "2n", 0.178, 0.5, 0.618], ["O", "2n", 0.24, 0.5, 0.483], ["O", "2n", 0.273, 0.5, 0.128], ["O", "2n", 0.308, 0.5, 0.771], ["O", "2n", 0.403, 0.5, 0.28], ["O", "2n", 0.437, 0.5, 0.923], ["O", "2n", 0.47, 0.5, 0.568]]}}, "measured": ["Measured at an unlisted temperature: a = 12.100 Å, b = 3.780 Å, c = 23.400 Å and β = 95.00° (Arkiv foer Kemi 1, 513, 1949; COD 1538317). The relaxed volume is 6.0% larger. In the measured cell, the relaxed fractional coordinates put the farthest atom 0.34 Å from its measured place. One W atom's nearest neighbours in the measured crystal include O at 1.88 Å, and in the relaxed one those two lie 2.18 Å apart, while another O has come from 1.92 to 1.79 Å."], "notes_on_the_results": {"notes": ["Relaxed W₁₀O₂₉: space group P2/m, 78 atoms in the primitive cell, 14.49 Å³ per atom, 6.77 g/cm³", "Neighbours: W1, W2, W3, W4, W6, W7, W8 and W9 have 6 O at 1.78 to 2.21 Å [WO₆ octahedron, uneven bonds, angles 72 to 101°]. W5 and W10 have 6 O (5 at 1.77 to 2.04 and 1 at 2.26 to 2.36 Å) [WO₆ octahedron, uneven bonds, angles 71 to 108°]. O1, O2, O5, O10, O13, O18, O21, O22, O23, O24, O25, O26, O27, O28, O29 and O30 have 2 W at 1.83 to 2.03 Å (164 to 180° apart). O3, O4, O7, O8, O9, O11, O12, O15, O16, O19 and O20 have 2 W (1 at 1.77 to 1.81 and 1 at 2.04 to 2.18 Å) (168 to 176° apart). O6 has 2 W at 1.81 and 2.14 Å (118° apart). O14 has 3 W (1 at 1.87, 1 at 2.21 and 1 at 2.36 Å). O17 has 3 W (1 at 1.98, 1 at 2.04 and 1 at 2.26 Å). The shortest W–W distance is 3.39 Å.", "DFT ends in this structure both from the starting structure and from a learned potential's guess.", "Formation energy: −2.029 eV per atom, from bcc W (space group Im-3m) and O₂ molecules.", "Magnetism: no moments. No lower state came from starting with parallel or opposed spins.", "Band gap (RPBE): none, so it is a metal. Its Fermi level lies about 0.7 eV above a gap of about 1.0 eV, with 4 electrons between them for every 78 atoms. The density of states at the Fermi level, averaged over about 0.1 eV, is 0.11 per eV per atom."]}, "run_times": {"this_calculation": ["The learned potential PET-MAD, first guess at the structure, which DFT may not use (78 atoms): 38 s on 4 vCPUs (AMD EPYC).", "RPBE single point, 30 runs: from 15 s (78 atoms, 16 k-points, light settings) to 2.0 min (78 atoms, 16 k-points, spin-polarised, light settings) on 16 vCPUs, summing to 23 min.", "RPBE relaxation, 2 runs (78 atoms): 42 s (21 k-points, 10 steps) and 86 s (42 k-points, 9 steps) on 16 vCPUs (AMD EPYC).", "RPBE single point with band energies (78 atoms, 40 k-points, bands at 98 k-points): 96 s on 16 vCPUs (AMD EPYC).", "Together these used 7.2 vCPU-hours."]}}